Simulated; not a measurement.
{"formula": "Ta2PdGa3", "space_group": "P6_3/mmc", "property": "plasma frequency and Fermi velocity", "method": {"name": "r²SCAN", "program": "The DFT code and BoltzTraP2 26.3.1", "known_error": "In our tests on 28 metals, its plasma frequencies missed the measured ones by 13% in the median and were mostly too high, most of all in the magnets Fe and FeSn, at 1.7 and 2.6 times the measured."}, "notes": ["BoltzTraP2 interpolated the bands from 1524 irreducible k-points. The sums over the Fermi surface are at 300 K, without spin–orbit coupling. The plasma frequency is Drude's, unscreened. All electrons are taken to have one mean free path λ, which isn't calculated. Correlations that make electrons heavier are left out."], "values": {"plasma_frequency_eV": 3.15, "rms_fermi_velocity_1e5_m_per_s": 4.17, "resistivity_times_mean_free_path_1e-16_ohm_m2": 22.6, "lowest_plasma_frequency_eV": 2.74, "highest_plasma_frequency_eV": 3.83, "resistivity_times_mean_free_path_along_best_axis_1e-16_ohm_m2": 15.5, "resistivity_times_mean_free_path_along_worst_axis_1e-16_ohm_m2": 29.4}, "structure": {"cell": {"a": 5.141, "c": 7.993}, "sites": [["Ta", "4f", "1/3", "2/3", 0.0706], ["Pd", "2a", 0, 0, 0], ["Ga", "6h", 0.8274, 0.6548, 0.25]], "relaxed_in": "r²SCAN", "starting_structure": "a calculated one from the Alexandria database"}, "ground_state": {"method": "r²SCAN", "program": "dft", "energy_above_hull_meV_per_atom": 42, "magnetic_order": "none"}, "notes_on_the_results": {"notes": ["The plasma frequency is 2.74 eV in the ab plane and 3.83 along c, with a root mean square of 3.15. On their own k-mesh, these sums have 0.33 states per eV and atom at the Fermi level.", "The resistivity times λ is 29.4 × 10⁻¹⁶ Ω m² in the ab plane and 15.5 along c, with a harmonic mean of 22.6."]}, "run_times": {"this_property": ["r²SCAN single point with band energies (12 atoms, 320 k-points, bands at 48 k-points): 22 s on 4 vCPUs (Intel Xeon).", "r²SCAN single point with band energies, 8 runs (12 atoms, 320 k-points): from 9 s (bands at 105 k-points) to 61 s (bands at 320 k-points) on 16 vCPUs, summing to 3.8 min.", "BoltzTraP2, band interpolation and Boltzmann transport, 5 runs (12 atoms): from 3 s (4 bands, 48 irreducible k-points) to 20 s (5 bands, 1,524 irreducible k-points) on 4 vCPUs (Intel Xeon), summing to 34 s.", "Together these used 64 vCPU-minutes."]}}